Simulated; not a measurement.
{"formula": "Ca2Au6Ge", "space_group": "Fm-3m", "property": "Bader charges", "method": {"name": "r²SCAN, with Bader's analysis of the density", "program": "our DFT code", "known_error": "In our tests on over 100 crystals, our DFT code's and VASP's mean charges of an element differed by 0.01 e in the median, and by about 0.3 e at most, in perchlorates, where our DFT code's match a calculation with all the electrons."}, "notes": ["A Bader charge is not an oxidation state: in a salt it's usually smaller, and in an alloy it also counts how the atoms share the space.", "Our own script averages the atoms' charges, and gives any maximum of the density on a bond between two like atoms of a non-metal or metalloid to those atoms.", "Electrons between the atoms, as in an electride, count as an atom's unless the density has a maximum there.", "The values leave out spin–orbit coupling."], "caution": "The crystal's structure or ground state is in some doubt; see the notes after the results.", "structure": {"cell": {"a": 9.122}, "sites": [["Ca", "8c", 0.25, 0.25, 0.25], ["Au", "24e", 0.2766, 0, 0], ["Ge", "4a", 0, 0, 0]], "relaxed_in": "r²SCAN", "starting_structure": "a calculated one from the Alexandria database"}, "values": {"mean_charges_e": {"Ca": 1.5, "Au": -0.61, "Ge": 0.64}, "mean_basin_volumes_Å3": {"Ca": 13.7, "Au": 24.8, "Ge": 13.3}}, "ground_state": {"method": "r²SCAN", "program": "our DFT code", "energy_above_hull_meV_per_atom": 89, "magnetic_order": "none"}, "notes_on_the_results": {"notes": ["The remaining notes are on the crystal's structure and ground state.", "Another structure of this formula, one from Alexandria in space group P-3m1, lies 57 meV per atom below the crystal."]}, "run_times": {"this_property": ["Our DFT code, r²SCAN single point with Bader charges (9 atoms, 8×8×8 k-mesh): 23 s on 4 vCPUs (Intel Xeon)."]}}